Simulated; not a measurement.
{"formula": "CdPdPt2O6", "space_group": "Cmmm", "property": "band gap", "method": {"name": "HSE06, without phonons or spin–orbit coupling, but for the values that name the coupling", "program": "dft", "known_error": "We have no test on such crystals, and in our tests on nine compounds of Pd, Pt or Ir without moments, none an oxide, fluoride or chloride, HSE06 missed the measured gap by 0.3 eV on average, either way."}, "notes": ["The change that spin–orbit coupling makes to the gap is from HSE06 made self-consistent with it.", "Coordinates of k are in the reciprocal axes of the conventional cell."], "values": {"band_gap_eV": 2.02, "gap_type": "direct", "valence_top_at": "zone-boundary point k = (0, 1, 0.5)", "conduction_bottom_at": "zone-boundary point k = (0, 1, 0.5)", "least_direct_gap_eV": 2.02, "band_gap_with_spin_orbit_eV": 2.03, "least_direct_gap_with_spin_orbit_eV": 2.03}, "structure": {"cell": {"a": 7.217, "b": 10.22, "c": 3.168}, "sites": [["Cd", "2a", 0, 0, 0], ["Pd", "2b", 0.5, 0, 0], ["Pt", "4f", 0.25, 0.25, 0.5], ["O", "4j", 0, 0.1628, 0.5], ["O", "8p", 0.2065, 0.37, 0]], "relaxed_in": "r²SCAN", "starting_structure": "a calculated one from the Open Quantum Materials Database"}, "ground_state": {"method": "r²SCAN", "program": "dft", "energy_above_hull_meV_per_atom": 0, "band_gap_eV": 0.77, "band_gap_with_spin_orbit_eV": 0.83, "magnetic_order": "none"}, "run_times": {"this_property": ["HSE06 single point with band energies, 2 runs (10 atoms): 21 s (54 k-points, bands at 2 k-points) and 57 s (150 k-points, bands at 6 k-points) on 16 vCPUs (Intel Xeon).", "HSE06+SOC single point with band energies (10 atoms, 54 k-points, bands at 2 k-points): 65 s on 16 vCPUs (Intel Xeon).", "Together these used 38 vCPU-minutes."]}}